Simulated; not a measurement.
{"formula": "RbCrCl3", "space_group": "C2/c", "property": "lattice thermal conductivity", "of": {"temperature_K": 300}, "method": {"name": "the phonons' Boltzmann equation with three-phonon, four-phonon and isotope scattering but none by spins, and wave-like tunnelling between branches, on forces from r²SCAN+U+rVV10", "program": "The DFT code, phono3py 4.13 and FourPhonon 1.3, with our own scripts for the force constants", "known_error": "In our test of r²SCAN near 300 K on 7 crystals with such strongly damped phonons, it was typically a factor of 1.4 from the measured value, and mostly too low. None of those was a metal or a magnet, or held hydrogen."}, "notes": ["The crystal is taken as perfectly ordered, and any mixing of its elements on one kind of site, as in a solid solution, would usually lower the conductivity, and greatly if their masses differ widely.", "The conductivity is a mean over directions, for the perfect lattice as it is at 0 K, whether or not that survives to this temperature.", "The force constants were fitted to the forces in 70 randomly displaced supercells, with Born charges found by perturbation theory with PBEsol+U, on the crystal as relaxed in that, with a U of 2.8 eV on Cr.", "The forces are those of the ferrimagnetic state that was calculated, at 0 K. Heat that the spins carry is left out, and so is their scattering of phonons. That scattering would lower the lattice's part, above all where the spins are disordered. In our test at 300 K, MnF₂, MnO and MnTe, and NiO and Fe₂O₃ with a U, came out at 0.7 to 1.4 times their measured conductivities, but Cr₂O₃ at 3.4 times.", "The strongest bonds set the cubic forces' share, which says little of a loosely held atom.", "The carriers' medians are weighted by the heat that each mode carries, and that of the free path needn't be the product of the other two. These medians follow whichever modes still carry the heat, so more scattering can raise them.", "Branches are counted from the lowest at each wavevector.", "The phonons' mesh has 350 wavevectors, and a listed mode's share of the heat is that of all its equivalent wavevectors together. The modes nearest Γ also stand for the longer waves that the mesh misses, so their shares, and those of the lowest frequencies, depend on the mesh. The four-phonon rates are sampled at random, so the lifetime and share of a mode that is scattered mostly that way can be far off.", "Tunnelling between branches is in the conductivity, and is left out of the shares of the heat and of the medians.", "An element's sites are numbered in the order in which the structure lists them.", "The heat capacity and the diffusivity too are the vibrations' alone.", "Wavevectors q are in the reciprocal axes of the conventional cell.", "The remaining notes are on the crystal's structure and ground state.", "In our tests on five chlorides and bromides, the gap in r²SCAN with a U was up to 1.5 eV too narrow.", "r²SCAN+U+rVV10 can choose the wrong magnetic order, or give one to a crystal that really has none."], "caution": "Some of these results are doubtful; see the notes after them.", "structure": {"cell": {"a": 12.089, "b": 6.941, "c": 12.392, "beta": 93.18}, "sites": [["Rb", "8f", 0.166, 0.4816, 0.3712], ["Cr", "4a", 0, 0, 0], ["Cr", "4e", 0, 0.9653, 0.25], ["Cl", "8f", 0.0789, 0.2137, 0.1399], ["Cl", "8f", 0.0842, 0.2738, 0.6428], ["Cl", "8f", 0.1674, 0.0145, 0.9073]], "relaxed_in": "r²SCAN+U+rVV10 (U = 1 eV on Cr)", "starting_structure": "a calculated one from the Materials Project"}, "values": {"conductivity_W_per_m_K": 0.58, "conductivity_by_axis_W_per_m_K": {"a": 0.49, "b": 0.43, "c": 0.82}, "isotopically_pure_conductivity_W_per_m_K": 0.58, "conductivity_in_100_nm_grains_W_per_m_K": 0.54, "conductivity_by_axis_within_one_100_nm_grain_W_per_m_K": {"a": 0.45, "b": 0.4, "c": 0.76}, "frequency_below_which_heat_is_carried_in_100_nm_grains_cm-1": {"50%": 31, "90%": 116}, "percent_of_heat_by_the_lowest_three_branches_in_100_nm_grains": 53, "lattice_thermal_diffusivity_mm2_per_s": 0.38, "isochoric_heat_capacity_MJ_per_m3_K": 1.51, "heat_carriers": {"median_free_path_nm": 5.4, "median_speed_km_per_s": 1.7, "median_lifetime_ps": 3.0, "percent_of_heat_capacity_that_carries_half_the_heat": 1.0}, "frequency_below_which_heat_is_carried_cm-1": {"50%": 29, "90%": 97}, "percent_of_heat_by_frequency_cm-1": {"0 to 25": 41, "25 to 50": 33, "50 to 75": 12, "75 to 100": 5, "100 to 125": 1, "125 to 150": 2, "150 to 175": 1, "175 to 200": 0, "200 to 225": 1, "over 225": 5}, "percent_of_heat_by_branch": {"1": 22, "2": 19, "3": 15, "4": 7, "5": 5, "6": 3, "7 to 60": 28}, "modes_that_carry_the_most_heat": [{"branch": 3, "at": "q = (1/5, 0, 0)", "equivalent_wavevectors": 2, "frequency_cm-1": 19, "speed_km_per_s": 3.3, "lifetime_ps": 12, "percent_of_heat": 2.8}, {"branch": 1, "at": "q = (1/5, 0, 0)", "equivalent_wavevectors": 2, "frequency_cm-1": 8, "speed_km_per_s": 2.4, "lifetime_ps": 20, "percent_of_heat": 2.6}, {"branch": 3, "at": "q = (0, 0, 1/5)", "equivalent_wavevectors": 2, "frequency_cm-1": 20, "speed_km_per_s": 3.6, "lifetime_ps": 9.0, "percent_of_heat": 2.3}, {"branch": 3, "at": "q = (0, 1/7, 0)", "equivalent_wavevectors": 2, "frequency_cm-1": 24, "speed_km_per_s": 3.4, "lifetime_ps": 7.3, "percent_of_heat": 2.3}, {"branch": 2, "at": "q = (1/5, 0, −1/5)", "equivalent_wavevectors": 2, "frequency_cm-1": 15, "speed_km_per_s": 2.8, "lifetime_ps": 15, "percent_of_heat": 2.3}, {"branch": 1, "at": "q = (1/5, 1/7, −1/5)", "equivalent_wavevectors": 4, "frequency_cm-1": 17, "speed_km_per_s": 2.5, "lifetime_ps": 9.8, "percent_of_heat": 2.2}, {"branch": 2, "at": "q = (0, 0, 1/5)", "equivalent_wavevectors": 2, "frequency_cm-1": 7, "speed_km_per_s": 1.7, "lifetime_ps": 27, "percent_of_heat": 1.6}, {"branch": 2, "at": "q = (0, 1/7, 1/5)", "equivalent_wavevectors": 4, "frequency_cm-1": 19, "speed_km_per_s": 2.3, "lifetime_ps": 7.4, "percent_of_heat": 1.6}], "heat_capacity_weighted_anharmonic_linewidth_percent_of_frequency": 7.7, "cubic_forces_at_classical_thermal_displacements_percent_of_harmonic": 24, "four_phonon_percent_of_heat_carrying_phonons_scattering": 17, "tunnelling_percent_of_conductivity": 37}, "ground_state": {"method": "r²SCAN+U+rVV10", "program": "dft", "energy_above_hull_meV_per_atom": 0, "magnetic_order": "ferrimagnetic"}, "notes_on_the_results": {"notes": ["The conductivity would be 15% higher without four-phonon scattering, and unchanged in the relaxation-time approximation.", "Our own correction for the longest sound waves, which phono3py's mesh samples poorly, gives 8% of the conductivity.", "The grains' walls are taken to scatter every phonon. The conductivity in grains includes 0.22 W/(m K) of tunnelling, which was calculated again with the walls' scattering added to the modes' widths. The values by axis within one grain include tunnelling.", "Tunnelling isn't calculated again for the mean values without four-phonon scattering and with one isotope of each element, but is held at 0.22 W/(m K).", "By the fitted force constants, the lowest optical mode at Γ is 33 cm⁻¹, with 74% of its kinetic energy on Rb and 19% on Cl (10% on Cl2); and the lowest mode of the waves that double the cell, at q = (0, 0, 1/2), is 16 cm⁻¹, moving the atoms mostly along b, with 46% of its kinetic energy on Cl (16% on Cl2 and 15% on Cl1), 35% on Rb and 20% on Cr (11% on Cr2). Under 40 cm⁻¹ the fit can be off by tens of cm⁻¹, and can hide a weak instability. A mode can be low because its atoms are heavy, so these shares needn't show which atom is held most loosely.", "At 300 K its phonons are strongly damped. Heat then also shifts their frequencies, which is left out, and can change the value by a third or more.", "A separate calculation of its harmonic spectrum, by frozen waves, found no imaginary mode at its own wavevectors.", "The remaining notes are on the crystal's structure and ground state.", "Its opposed Cr moments are equal, as in an antiferromagnet, and it counts as ferrimagnetic only because no symmetry relates their sites."]}, "run_times": {"this_property": ["Drawing of randomly displaced supercells: 1 s on 4 vCPUs (AMD EPYC).", "r²SCAN+U+rVV10 single point, 74 runs (spin-polarised): from 43 s (80 atoms, 3 k-points) to 5.0 min (100 atoms, 2×2×2 k-mesh) on 16 vCPUs, summing to 2.0 h.", "PBEsol+U single point, 4 runs (20 atoms, spin-polarised): from 14 s (15 k-points, light settings) to 26 s (24 k-points) on 4 vCPUs (Intel Xeon), summing to 79 s.", "PBEsol+U single point (20 atoms, 81 k-points, spin-polarised): 34 s on 16 vCPUs (Intel Xeon).", "PBEsol+U search for the lowest filling of the orbitals, 2 runs (20 atoms, 9 k-points, spin-polarised, light settings): 16 to 27 s each on 4 vCPUs (Intel Xeon).", "PBEsol+U relaxation (20 atoms, 24 k-points, spin-polarised, 5 steps): 19 s on 16 vCPUs (Intel Xeon).", "PBEsol+U single point with band energies, 3 runs (20 atoms, 81 k-points, spin-polarised): from 25 s (bands at 15 k-points) to 73 s (bands at 57 k-points) on 16 vCPUs (Intel Xeon), summing to 2.3 min.", "PBEsol+U DFPT permittivity and Born charges with their ground state (20 atoms, 36 k-points, further k-points of its own for the field's response, spin-polarised): 89 s on 16 vCPUs (Intel Xeon).", "phono3py and FourPhonon, phonon Boltzmann transport with three-phonon scattering and randomly sampled four-phonon processes, after a fit of force constants to given forces (20 atoms, 350 three-phonon q-points): 5.4 min on 16 vCPUs (AMD EPYC).", "Together these used 35 vCPU-hours."]}}